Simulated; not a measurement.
{"formula": "C4H12N2O10P2V2", "space_group": "P2_1/c", "property": "relaxed structure and formation energy", "method": {"name": "r²SCAN+U+rVV10 (U = 1 eV on V)", "program": "dft", "known_error": "On molecular and organic crystals with hydrogen in our tests, none with a Hubbard U, it put 14 formation energies 0.1 eV per atom below their measured enthalpies, and made volumes 5% too small, on average. Its competing phases and elements may have used one too. Put on one zero, their energies agreed within 0.13 meV per atom in nine of ten, but about one magnetic run in fifty ended in another state."}, "notes": ["The hull is built from a list of measured and predicted phases of these elements, in the same method. Most of those were relaxed by a learned potential and then loosely by DFT, which in a few left the potential's cell as it was.", "The energies of the metals with a U, and of O₂, F₂ and Cl₂, each have a shift that is fitted to measured formation enthalpies.", "The formation energy leaves out zero-point energy, which matters with so much hydrogen, and in our tests those of compounds rich in N–H bonds lay 0.06 to 0.19 eV per atom below their measured enthalpies.", "An organic compound can lie far above the hull and still keep, since its bonds change only over high barriers.", "The groups are judged by their atoms' distances, and leave out bonds to metals.", "A label such as H1 counts that element's sites, in the structure's order.", "Our list of phases has no other structure of this formula, so none was compared.", "In our tests on six oxides and oxyhalides of Ti or V with one d electron, the gap in r²SCAN with a U was 0.1 to 0.7 eV too narrow in three, but about 0.8 too wide in the three whose measured gaps are only 0.1 to 0.2 eV.", "r²SCAN+U+rVV10 can choose the wrong magnetic order, or give one to a crystal that really has none.", "A U can give moments to a compound with one d electron that really has none, as it does the metal SrVO₃, and VO₂, whose ions really pair."], "caution": "Some of these results are doubtful; see the notes after them.", "structure": {"cell": {"a": 8.813, "b": 8.188, "c": 8.449, "beta": 111.23}, "sites": [["N", "4e", 0.1388, 0.0695, 0.4745], ["H", "4e", 0.0329, 0.6662, 0.2495], ["H", "4e", 0.0517, 0.7342, 0.0576], ["H", "4e", 0.129, 0.1101, 0.7144], ["H", "4e", 0.1738, 0.5196, 0.9079], ["H", "4e", 0.2252, 0.162, 0.4928], ["H", "4e", 0.2724, 0.5389, 0.2091], ["V", "4e", 0.3398, 0.0374, 0.1758], ["C", "4e", 0.0289, 0.6288, 0.1248], ["C", "4e", 0.15, 0.0065, 0.6439], ["P", "4e", 0.4424, 0.7334, 0.9795], ["O", "4e", 0.1617, 0.1093, 0.1419], ["O", "4e", 0.3215, 0.6501, 0.821], ["O", "4e", 0.3556, 0.6138, 0.5095], ["O", "4e", 0.3981, 0.2173, 0.0425], ["O", "4e", 0.4833, 0.6151, 0.1306]], "relaxed_in": "r²SCAN+U+rVV10 (U = 1 eV on V)", "before_relaxation": {"source": "a measured one from the Crystallography Open Database", "space_group": "P2_1/c", "cell": {"a": 8.791, "b": 8.276, "c": 8.562, "beta": 111.14}, "sites": [["N", "4e", 0.1413, 0.0703, 0.4784], ["H", "4e", 0.027, 0.658, 0.221], ["H", "4e", 0.047, 0.716, 0.066], ["H", "4e", 0.128, 0.095, 0.707], ["H", "4e", 0.172, 0.503, 0.928], ["H", "4e", 0.216, 0.145, 0.492], ["H", "4e", 0.25, 0.532, 0.203], ["V", "4e", 0.3425, 0.034, 0.1775], ["C", "4e", 0.0272, 0.6281, 0.122], ["C", "4e", 0.149, 0.0064, 0.6443], ["P", "4e", 0.4428, 0.7343, 0.9796], ["O", "4e", 0.1626, 0.1025, 0.1406], ["O", "4e", 0.323, 0.6496, 0.8243], ["O", "4e", 0.354, 0.6167, 0.5111], ["O", "4e", 0.3995, 0.2135, 0.0455], ["O", "4e", 0.4878, 0.6181, 0.1291]]}}, "values": {"formation_energy_eV_per_atom": -1.215, "energy_above_hull_meV_per_atom": 95, "band_gap_eV": 2.25, "gap_is_direct": true, "least_direct_gap_eV": 2.25, "density_g_per_cm3": 2.41, "volume_Å3_per_atom": 8.88, "magnetic_order": "antiferromagnetic", "kind_of_order_is_decided_in_this_method": false, "net_moment_μB_per_formula_unit": 0.0, "covalent_groups_of_non_metals_per_formula_unit": {"C4H12N2": 1, "PO4": 2}, "dimensions_of_bonding": 2, "is_polar": false, "nearest_neighbours_Å": {"N–H": 1.03, "H–C": 1.08, "P–O": 1.53, "V–O": 1.6}, "neighbours": {"N": "2 H at 1.03 and 1.05 Å (104° apart) and 2 C at 1.49 Å (C–N–C 111°)", "H1, H2, H3 and H6": "1 C at 1.08 to 1.09 Å", "H4": "1 N at 1.03 Å, facing 1 O at 2.02 Å (N–H···O 159°)", "H5": "1 N at 1.05 Å, facing 1 O at 1.73 Å (N–H···O 168°)", "V": "5 O (1 at 1.60 and 4 at 1.91 to 2.03 Å) [VO₅ trigonal bipyramid]", "C1 and C2": "2 H at 1.08 to 1.09 Å (109 to 110° apart), 1 N at 1.49 Å and 1 C at 1.51 Å (N–C–C 110 to 111°)", "P": "4 O (1 at 1.53 and 3 at 1.54 Å)", "O1": "1 V at 1.60 Å", "O2, O3, O4 and O5": "1 P at 1.53 to 1.54 Å and 1 V at 1.91 to 2.03 Å (P–O–V 133 to 145°)"}, "lowest_mixture_of_other_formulas": [{"formula": "(NH4)7(HPO4)2(PO4)", "space_group": "P2_1", "share_of_atoms": 0.464, "formation_energy_eV_per_atom": -1.059, "structure_is_from": "the Materials Project"}, {"formula": "V4(PO4)3(OH)3", "space_group": "C2/c", "share_of_atoms": 0.223, "formation_energy_eV_per_atom": -2.314, "structure_is_by_analogy": true}, {"formula": "C", "share_of_atoms": 0.111}, {"formula": "V3(PO4)2(OH)2", "space_group": "P2_1/c", "share_of_atoms": 0.076, "formation_energy_eV_per_atom": -2.31, "structure_is_by_analogy": true}, {"formula": "CH4", "space_group": "I-43m", "share_of_atoms": 0.072, "formation_energy_eV_per_atom": -0.258, "structure_is_from": "the Materials Project"}, {"formula": "VO(OH)", "space_group": "Pnma", "share_of_atoms": 0.054, "formation_energy_eV_per_atom": -2.016, "structure_is_from": "the Materials Project"}], "energy_above_that_mixture_meV_per_atom": 95}, "measured": ["Measured at 293 K: a = 8.791 Å, b = 8.276 Å, c = 8.562 Å and β = 111.14° (European Journal of Solid State and Inorganic Chemistry 31, 25, 1994; COD 4030615). The relaxed volume is 2.2% smaller. In the measured cell, the relaxed fractional coordinates put every atom but H within 0.06 Å of its measured place, and every H within 0.24 Å. A measured place of H is often rough, above all where it was found with X-rays, which hardly see H and put it too near the atom that it is bonded to.", "Measured: volume 9.08 Å³/atom (293 K, diffraction)."], "notes_on_the_results": {"notes": ["DFT reaches this structure both by itself and after a learned potential has taken the relaxation's first steps. No distortion of lower symmetry was looked for, except any that an order of spins or orbitals brings, so the crystal may be unstable against one.", "The formula unit of a net moment is C2H6NO5PV.", "The lowest orders that were compared lie within 1 meV per magnetic atom of each other, so in this method the crystal would order only below about 10 K, if at all, unless other pairs of spins couple more strongly.", "Through its 5 O, V shares corners with 4 P. Through its 4 O, P shares corners with 4 V. That count leaves out N and C.", "The strongest bonds, judged by their lengths, form layers and separate C₄H₁₂N₂ groups, and the shortest contact between those is H–O at 1.73 Å. Between atoms other than H it is N–O at 2.77 Å.", "The formation energy is relative to N₂ molecules, H₂ molecules, V's fitted energy, graphite, black P (measured enthalpies usually start from red P or else from white P, which lies higher) and O₂'s fitted energy.", "The relaxed crystal is itself among the listed phases, and the Materials Project or the COD lists a sample in its space group.", "The magnetic order is undecided, since the lowest states are too close to rank with confidence.", "The gap depends on the order: in r²SCAN+U+rVV10 and on the same k-points, another state, with a net moment of 0.5 μB per formula unit, has a gap that is 0.09 eV narrower.", "Occupations of the d shells' natural orbitals, out of 1 for each spin, with U = 1 eV on V: V, majority 0.99, 0.37, 0.30, 0.28, 0.21 and minority 0.31, 0.25, 0.22, 0.21, 0.09.", "The electrons with a U may settle in several states, and this is the lowest that a search found in this cell.", "The band gap is direct, at the zone-boundary point k = (0, 0, 0.5). The conduction bands are as low at Γ, to within 0.01 eV. Here k is in the reciprocal axes of the conventional cell."]}, "run_times": {"relaxation_and_ground_state": ["The learned potential PET-OMat, first guess at the structure, which DFT may not use (64 atoms): 14 s on 4 vCPUs (Intel Xeon).", "r²SCAN+U+rVV10 single point, 23 runs: from 10 s (64 atoms, 3×3×3 k-mesh, light settings) to 42 s (128 atoms, 12 k-points, spin-polarised, light settings) on 16 vCPUs (AMD EPYC), summing to 9.5 min.", "r²SCAN+U+rVV10 search for the lowest filling of the orbitals, 3 runs (64 atoms, 6 k-points, spin-polarised, light settings): 23 to 68 s each on 16 vCPUs (AMD EPYC), summing to 2.4 min.", "r²SCAN+U+rVV10 relaxation, 5 runs (64 atoms, spin-polarised): from 46 s (12 k-points, 8 steps) to 2.2 min (72 k-points, 2 steps) on 16 vCPUs (AMD EPYC), summing to 6.8 min.", "r²SCAN+U+rVV10 single point with band energies, 2 runs (64 atoms, 72 k-points, spin-polarised): 1.9 min (bands at 26 k-points) and 3.0 min (bands at 68 k-points) on 16 vCPUs (AMD EPYC).", "Together these used 6.3 vCPU-hours."]}}